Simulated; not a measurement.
{"formula": "HfTiRuRh", "space_group": "P4mm", "property": "Bader charges", "method": {"name": "r²SCAN, with Bader's analysis of the density", "program": "our DFT code", "known_error": "In our tests on over 100 crystals, our DFT code's and VASP's mean charges of an element differed by 0.01 e in the median, and by about 0.3 e at most, in perchlorates, where our DFT code's match a calculation with all the electrons."}, "notes": ["A Bader charge is not an oxidation state: in a salt it's usually smaller, and in an alloy it also counts how the atoms share the space.", "Our own script averages the atoms' charges, and gives any maximum of the density on a bond between two like atoms of a non-metal or metalloid to those atoms.", "Electrons between the atoms, as in an electride, count as an atom's unless the density has a maximum there.", "The values leave out spin–orbit coupling."], "structure": {"cell": {"a": 3.181, "c": 6.245}, "sites": [["Hf", "1a", 0, 0, 0], ["Ti", "1a", 0, 0, 0.4973], ["Ru", "1b", 0.5, 0.5, 0.2607], ["Rh", "1b", 0.5, 0.5, 0.7391]], "relaxed_in": "r²SCAN", "starting_structure": "a calculated one from the Alexandria database"}, "values": {"mean_charges_e": {"Hf": 1.57, "Ti": 1.46, "Ru": -1.51, "Rh": -1.51}, "mean_basin_volumes_Å3": {"Hf": 12.8, "Ti": 9.6, "Ru": 20.5, "Rh": 20.3}}, "ground_state": {"method": "r²SCAN", "program": "our DFT code", "energy_above_hull_meV_per_atom": 76, "magnetic_order": "none"}, "run_times": {"this_property": ["Our DFT code, r²SCAN single point with Bader charges (4 atoms, 3,388 k-points): 37 s on 4 vCPUs (AMD EPYC)."]}}